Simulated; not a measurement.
{"formula": "Ba2YbTaO6", "space_group": "Fm-3m", "property": "the electronic and static permittivities, Born charges and optical vibrations at Γ", "method": {"name": "the dielectric response, starting from the crystal as relaxed in HSEsol", "program": "Our DFT code for the ground state", "in_general": "Perturbation theory gives the electronic permittivity and, except in most magnets, the Born charges. Where it can't take the ground state's functional, another stands in. Harmonic vibrations give the ions' part. Against measurements, r²SCAN's electronic permittivity was typically 5% off (HSE06's 2%), at worst 31% high or 66% low, and the top frequency 3%. Across 120 crystals, r²SCAN's static permittivity was typically 4% off below 20, and 21% above. Our DFT code gives the electrons' response and force constants. A repeat uses VASP. Our own scripts take slopes where runs give only forces or Berry phases, impose symmetry and sum rules, find the modes, and apply Gonze and Lee's formulas."}, "structure": {"cell": {"a": 8.327}, "sites": [["Ba", "8c", 0.25, 0.25, 0.25], ["Yb", "4a", 0, 0, 0], ["Ta", "4b", 0.5, 0.5, 0.5], ["O", "24e", 0.2625, 0, 0]], "relaxed_in": "HSEsol", "starting_structure": "a measured one from the Crystallography Open Database"}, "values": {"electronic_permittivity": null, "static_permittivity": null, "refractive_index": null, "birefringence": null, "lowest_optical_vibration_at_Γ_in_cm⁻¹": null, "highest_vibration_at_Γ_without_the_longitudinal_shift_in_cm⁻¹": null, "highest_vibration_at_Γ_with_the_longitudinal_shift_in_cm⁻¹": null}, "notes_on_the_results": {"notes": ["Permittivity: no result. Its electrons found their state only from a start with a U, so the response's own runs could settle in another."]}}